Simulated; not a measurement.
{"formula": "Sr2TcH6", "space_group": "Fm-3m", "property": "orbital make-up of the electronic states", "method": {"name": "r²SCAN, with Löwdin's projections of the states", "program": "our DFT code", "known_error": "In our tests on 61 crystals, our DFT code and VASP agreed within 0.05 eV on a centre and 1 point on a share nine times in ten, but another choice of orbitals often changes a share by 10 to 60% of itself, and typically moves a centre by 0.1 eV, or by 0.3 for an early metal's d and 0.7 for a metal's p."}, "notes": ["Our DFT code projects the states on free atoms' orbitals, made orthogonal by Löwdin's method, and our own script averages over energy, so counts and shares are approximate.", "A shell's centre is the mean energy of the middle 80% of its filled states, over all its element's atoms, and its marks are the means around their 10% and 90% points. Its count includes its share of the bonds, so a formally empty shell has one too.", "Energies are from the valence-band top, and states are counted down to −12 eV. A shell may have gaps between its marks, so its centre is a mean and needn't be a level. Weight in a distant band can pull a mark far out, and the centre too.", "The shares of the highest filled and the lowest empty state are means over any states that are degenerate with them. Those within 0.3 eV can differ, since a flatter band nearby can outweigh that state.", "The rest of the states lies in shells that aren't named, such as most elements' outer s, or in no orbital, as between the atoms. Most metals' empty p shells aren't projected on, so their neighbours' counts and shares take in part of that weight.", "The empty d shell of Sr is projected on for the shares, and not for the counts.", "The d shell of Sr is wide enough to take in part of the neighbours' states, so its weight in the filled states can be too high.", "The remaining notes are on the crystal's structure and ground state.", "r²SCAN can choose the wrong magnetic order, or give one to a crystal that really has none."], "caution": "The crystal's structure or ground state is in some doubt; see the notes after the results.", "structure": {"cell": {"a": 7.695}, "sites": [["Sr", "8c", 0.25, 0.25, 0.25], ["Tc", "4a", 0, 0, 0], ["H", "24e", 0.2309, 0, 0]], "relaxed_in": "r²SCAN", "starting_structure": "a calculated one, made by putting other elements into a structure from the Materials Project or the Crystallography Open Database and relaxing it with the learned potential PET-OMat"}, "values": {"filled_shells": {"Tc 4d": {"electrons_per_atom": 6.4, "centre_eV": -1.48, "lower_mark_eV": -4.4, "upper_mark_eV": -0.1}, "H 1s": {"electrons_per_atom": 1.4, "centre_eV": -3.41, "lower_mark_eV": -5.2, "upper_mark_eV": -2.3}}, "shares_within_0.3_eV_of_the_valence_band_top_percent": {"Tc 4d": 86, "Sr 4d": 9, "H 1s": 2, "the rest": 4}, "shares_within_0.3_eV_of_the_conduction_band_bottom_percent": {"Tc 4d": 82, "Sr 4d": 12, "H 1s": 1, "the rest": 5}, "shares_of_the_highest_filled_state_percent": {"Tc 4d": 93, "Sr 4d": 2, "the rest": 5}, "shares_of_the_lowest_empty_state_percent": {"Tc 4d": 78, "Sr 4d": 9, "the rest": 13}, "other_spins_edge_below_the_valence_band_top_eV": 0.4, "other_spins_edge_above_the_conduction_band_bottom_eV": 1.57, "top_and_bottom_have_opposite_spins": false}, "ground_state": {"method": "r²SCAN", "program": "our DFT code", "energy_above_hull_meV_per_atom": 0, "magnetic_order": "ferromagnetic"}, "notes_on_the_results": {"notes": ["The remaining notes are on the crystal's structure and ground state.", "In its magnetic order, a distortion strains the crystal by up to 1.2% and shifts atoms by up to 0.03 Å, which is averaged out in the structure that is given.", "Without a U, the gap in r²SCAN of a compound with moments on an open d shell can be several times too narrow.", "The search for the ground state has two passes, and its times and messages cover both. That descent is used where it ends clearly lower. The competing phases had no such descent, so a magnetic one may have a lower state too, which would raise the crystal against it.", "The filling of the orbitals can lower the symmetry, and so split sites and k-points that would be equivalent. The space group, polarity and names of k-points here are those of the structure with any slight distortion averaged out. To within 0.01 Å, the relaxed atoms themselves have the space group R-3m."]}, "run_times": {"this_property": ["Our DFT code, r²SCAN single point with density of states, 2 runs (9 atoms, 7×7×7 k-mesh, 13×13×13 k-mesh for the density of states, spin-polarised): 50 to 53 s each on 4 vCPUs (Intel Xeon).", "Of these, the runs added for the analysis of the shells (methods run: r²SCAN) used 3.3 vCPU-minutes.", "A calculation may also rest on runs that weren't added for it."]}}